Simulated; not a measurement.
{"formula": "CaMg9Ga3", "space_group": "C2/m", "property": "electric field gradients and quadrupole couplings", "method": {"name": "r²SCAN", "program": "dft", "known_error": "In our tests on 74 crystals, 83 quadrupole couplings of various elements lay typically 10% from the measured ones, and within 25% four times in five, though small ones can be far off."}, "notes": ["The gradients are for atoms at rest. Vzz is the tensor's principal value of largest size. A coupling is the size of eQVzz/h, for the isotope's tabulated quadrupole moment Q (Stone, IAEA, INDC(NDS)-0833, 2021). A site's number counts its element's sites in the structure's order."], "caution": "Some of these results are doubtful; see the notes after them.", "structure": {"cell": {"a": 5.679, "b": 14.098, "c": 7.533, "beta": 110.98}, "sites": [["Ca", "2a", 0, 0, 0], ["Mg", "2c", 0, 0, 0.5], ["Mg", "8j", 0.1003, 0.3905, 0.2119], ["Mg", "8j", 0.1686, 0.1782, 0.3448], ["Ga", "2d", 0, 0.5, 0.5], ["Ga", "4e", 0.25, 0.25, 0]], "relaxed_in": "r²SCAN", "starting_structure": "a calculated one from the Alexandria database"}, "values": {"sites": {"Ca": {"Vzz_1e21_V_per_m2": -1.3, "asymmetry": 0.38, "isotope": "43Ca", "quadrupole_coupling_size_MHz": 1.28, "highest_NQR_line_MHz": 0.271}, "Mg1": {"Vzz_1e21_V_per_m2": -0.16, "asymmetry": 0.16, "isotope": "25Mg", "quadrupole_coupling_size_MHz": 0.769, "highest_NQR_line_MHz": 0.229}, "Mg2": {"Vzz_1e21_V_per_m2": 0.52, "asymmetry": 0.44, "isotope": "25Mg", "quadrupole_coupling_size_MHz": 2.49, "highest_NQR_line_MHz": 0.723}, "Mg3": {"Vzz_1e21_V_per_m2": 0.33, "asymmetry": 0.36, "isotope": "25Mg", "quadrupole_coupling_size_MHz": 1.57, "highest_NQR_line_MHz": 0.458}, "Ga1": {"Vzz_1e21_V_per_m2": -2.5, "asymmetry": 0.06, "Vzz_axis": "at 43° to its shortest bond (to Mg)", "isotope": "69Ga", "quadrupole_coupling_size_MHz": 10.3, "highest_NQR_line_MHz": 5.17}, "Ga2": {"Vzz_1e21_V_per_m2": 3.23, "asymmetry": 0.47, "Vzz_axis": "at 21° to its shortest bond (to Ga)", "isotope": "69Ga", "quadrupole_coupling_size_MHz": 13.4, "highest_NQR_line_MHz": 6.92}}}, "ground_state": {"method": "r²SCAN", "program": "dft", "energy_above_hull_meV_per_atom": 44, "magnetic_order": "none"}, "notes_on_the_results": {"notes": ["By Löwdin's projections, Ga1's p orbital along the axis of Vzz holds 1.22 electrons, and the two across it 1.20 each on average; Ga2's p orbital along the axis of Vzz holds 0.87 electrons, and the two across it 1.21 each on average. These counts move charge from anions to cations, so they compare only between sites with like neighbours, and to about 0.03 electron. In our tests such counts followed large changes of a gradient, but not always those of about 10%.", "At Ca, Mg1, Mg2 and Mg3, a coarser mesh of k-points may change the gradient by up to a quarter, or by 0.04 × 10²¹ V/m² where it is small."]}, "run_times": {"this_property": ["r²SCAN single point with electric field gradients, 2 runs (13 atoms): 17 s (375 k-points) and 24 s (756 k-points) on 16 vCPUs (AMD EPYC).", "r²SCAN single point (13 atoms, 375 k-points): 24 s on 16 vCPUs (AMD EPYC).", "Together these used 17 vCPU-minutes."]}}